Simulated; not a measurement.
{"series": "dissociative adsorption, as the site's atoms change (reaction: NH₃(g) → NH₂* + H*; crystal: Ge; face: (001)-2×1; cover of the other sites: none; site: neighbouring atoms of two dimers in one row)", "what_changes": "the site's atoms", "about": "These values are gathered from the members' own records, and the series may have further members that aren't given here. A pair of members is compared in the methods that have both. The methods disagree on it if two put it in opposite orders, each by more than any stated margin, and it's otherwise too close to tell if one is within that margin. Signs are counted likewise. A percentage is null where the mean size is within the margin. Agreement between methods doesn't show that they're right.", "quantities": [{"quantity": "the barrier from the lowest earlier minimum on the surface to the saddle, in eV", "methods_and_checks": ["Plane-wave PAW DFT on slabs in the DFT code, with no zero-point terms. A learned potential proposed the structures, r²SCAN+rVV10 converged them, and any other method is a single point on those. This sort of step missed our check against measurements. Against 3 measured activation energies of hydrides' and HCl's sticking on Si(001) and Ge(001), with zero-point terms added and the lowest of our mechanisms for each, r²SCAN+rVV10 was off by 0.33 eV on average (98% of their mean size), and too low in each. On the same structures the error was 0.26 eV (77%) in HSE06-D3(BJ), 0.21 eV (62%) in rev-vdW-DF2, 0.19 eV (57%) in RPBE. An apparent activation energy of sticking is only a rough measure of the saddle's energy from the gas. RPBE has no dispersion term, so can put a state that dispersion binds, as it does a large adsorbed molecule, far too high. The methods' agreement is therefore also counted without it."], "members": [{"member": "at neighbouring atoms of two dimers in one row (bare Ge and bare Ge)", "r²SCAN+rVV10": 1.28, "HSE06-D3(BJ)": 1.44, "rev-vdW-DF2": 1.26, "RPBE": 1.32}, {"member": "at neighbouring atoms of two dimers in one row (bare Ge and bare Sn)", "r²SCAN+rVV10": 1.51, "HSE06-D3(BJ)": 1.67, "rev-vdW-DF2": 1.48, "RPBE": 1.55}], "agreement": {"margin": 0.03, "all methods but RPBE": {"on_each_member's_sign": {"agree": 2, "disagree": 0}, "on_each_pair's_order": {"agree": 1, "disagree": 0}}, "all methods": {"on_each_member's_sign": {"agree": 2, "disagree": 0}, "on_each_pair's_order": {"agree": 1, "disagree": 0}}, "HSE06-D3(BJ) against r²SCAN+rVV10": {"on_each_member's_sign": {"agree": 2, "disagree": 0}, "on_each_pair's_order": {"agree": 1, "disagree": 0}, "mean_difference": 0.16, "mean_absolute_difference_as_percent_of_the_mean_size": 11.5, "mean_absolute_difference_in_changes_between_members_as_percent_of_their_mean_size": 0.0}, "rev-vdW-DF2 against r²SCAN+rVV10": {"on_each_member's_sign": {"agree": 2, "disagree": 0}, "on_each_pair's_order": {"agree": 1, "disagree": 0}, "mean_difference": -0.025, "mean_absolute_difference_as_percent_of_the_mean_size": 1.8, "mean_absolute_difference_in_changes_between_members_as_percent_of_their_mean_size": 4.3}, "RPBE against r²SCAN+rVV10": {"on_each_member's_sign": {"agree": 2, "disagree": 0}, "on_each_pair's_order": {"agree": 1, "disagree": 0}, "mean_difference": 0.04, "mean_absolute_difference_as_percent_of_the_mean_size": 2.9, "mean_absolute_difference_in_changes_between_members_as_percent_of_their_mean_size": 0.0}}}, {"quantity": "the largest rise on the whole way from the reactants to the products, any desorption included, in eV", "methods_and_checks": ["Plane-wave PAW DFT on slabs in the DFT code, with no zero-point terms. A learned potential proposed the structures, r²SCAN+rVV10 converged them, and any other method is a single point on those. This sort of step missed our check against measurements. Against 3 measured activation energies of hydrides' and HCl's sticking on Si(001) and Ge(001), with zero-point terms added and the lowest of our mechanisms for each, r²SCAN+rVV10 was off by 0.33 eV on average (98% of their mean size), and too low in each. On the same structures the error was 0.26 eV (77%) in HSE06-D3(BJ), 0.21 eV (62%) in rev-vdW-DF2, 0.19 eV (57%) in RPBE. An apparent activation energy of sticking is only a rough measure of the saddle's energy from the gas. RPBE has no dispersion term, so can put a state that dispersion binds, as it does a large adsorbed molecule, far too high. The methods' agreement is therefore also counted without it."], "members": [{"member": "at neighbouring atoms of two dimers in one row (bare Ge and bare Ge)", "r²SCAN+rVV10": 1.28, "HSE06-D3(BJ)": 1.44, "rev-vdW-DF2": 1.26, "RPBE": 1.32}, {"member": "at neighbouring atoms of two dimers in one row (bare Ge and bare Sn)", "r²SCAN+rVV10": 1.51, "HSE06-D3(BJ)": 1.67, "rev-vdW-DF2": 1.48, "RPBE": 1.55}], "agreement": {"margin": 0.03, "all methods but RPBE": {"on_each_member's_sign": {"agree": 2, "disagree": 0}, "on_each_pair's_order": {"agree": 1, "disagree": 0}}, "all methods": {"on_each_member's_sign": {"agree": 2, "disagree": 0}, "on_each_pair's_order": {"agree": 1, "disagree": 0}}, "HSE06-D3(BJ) against r²SCAN+rVV10": {"on_each_member's_sign": {"agree": 2, "disagree": 0}, "on_each_pair's_order": {"agree": 1, "disagree": 0}, "mean_difference": 0.16, "mean_absolute_difference_as_percent_of_the_mean_size": 11.5, "mean_absolute_difference_in_changes_between_members_as_percent_of_their_mean_size": 0.0}, "rev-vdW-DF2 against r²SCAN+rVV10": {"on_each_member's_sign": {"agree": 2, "disagree": 0}, "on_each_pair's_order": {"agree": 1, "disagree": 0}, "mean_difference": -0.025, "mean_absolute_difference_as_percent_of_the_mean_size": 1.8, "mean_absolute_difference_in_changes_between_members_as_percent_of_their_mean_size": 4.3}, "RPBE against r²SCAN+rVV10": {"on_each_member's_sign": {"agree": 2, "disagree": 0}, "on_each_pair's_order": {"agree": 1, "disagree": 0}, "mean_difference": 0.04, "mean_absolute_difference_as_percent_of_the_mean_size": 2.9, "mean_absolute_difference_in_changes_between_members_as_percent_of_their_mean_size": 0.0}}}, {"quantity": "the saddle's energy from the gas, in eV", "methods_and_checks": ["Plane-wave PAW DFT on slabs in the DFT code, with no zero-point terms. A learned potential proposed the structures, r²SCAN+rVV10 converged them, and any other method is a single point on those. This sort of step missed our check against measurements. Against 3 measured activation energies of hydrides' and HCl's sticking on Si(001) and Ge(001), with zero-point terms added and the lowest of our mechanisms for each, r²SCAN+rVV10 was off by 0.33 eV on average (98% of their mean size), and too low in each. On the same structures the error was 0.26 eV (77%) in HSE06-D3(BJ), 0.21 eV (62%) in rev-vdW-DF2, 0.19 eV (57%) in RPBE. An apparent activation energy of sticking is only a rough measure of the saddle's energy from the gas. RPBE has no dispersion term, so can put a state that dispersion binds, as it does a large adsorbed molecule, far too high. The methods' agreement is therefore also counted without it."], "members": [{"member": "at neighbouring atoms of two dimers in one row (bare Ge and bare Ge)", "r²SCAN+rVV10": 0.05, "HSE06-D3(BJ)": 0.25, "rev-vdW-DF2": 0.25, "RPBE": 0.66}, {"member": "at neighbouring atoms of two dimers in one row (bare Ge and bare Sn)", "r²SCAN+rVV10": 0.3, "HSE06-D3(BJ)": 0.49, "rev-vdW-DF2": 0.49, "RPBE": 0.92}], "agreement": {"margin": 0.03, "all methods but RPBE": {"on_each_member's_sign": {"agree": 2, "disagree": 0}, "on_each_pair's_order": {"agree": 1, "disagree": 0}}, "all methods": {"on_each_member's_sign": {"agree": 2, "disagree": 0}, "on_each_pair's_order": {"agree": 1, "disagree": 0}}, "HSE06-D3(BJ) against r²SCAN+rVV10": {"on_each_member's_sign": {"agree": 2, "disagree": 0}, "on_each_pair's_order": {"agree": 1, "disagree": 0}, "mean_difference": 0.195, "mean_absolute_difference_as_percent_of_the_mean_size": 111.4, "mean_absolute_difference_in_changes_between_members_as_percent_of_their_mean_size": 4.0}, "rev-vdW-DF2 against r²SCAN+rVV10": {"on_each_member's_sign": {"agree": 2, "disagree": 0}, "on_each_pair's_order": {"agree": 1, "disagree": 0}, "mean_difference": 0.195, "mean_absolute_difference_as_percent_of_the_mean_size": 111.4, "mean_absolute_difference_in_changes_between_members_as_percent_of_their_mean_size": 4.0}, "RPBE against r²SCAN+rVV10": {"on_each_member's_sign": {"agree": 2, "disagree": 0}, "on_each_pair's_order": {"agree": 1, "disagree": 0}, "mean_difference": 0.615, "mean_absolute_difference_as_percent_of_the_mean_size": 351.4, "mean_absolute_difference_in_changes_between_members_as_percent_of_their_mean_size": 4.0}}}, {"quantity": "the adsorption energy, in eV", "methods_and_checks": ["Plane-wave PAW DFT on slabs in the DFT code, with no zero-point terms. A learned potential proposed the structures, r²SCAN+rVV10 converged them, and any other method is a single point on those. This sort of step missed our check against measurements. Against 3 measured activation energies of hydrides' and HCl's sticking on Si(001) and Ge(001), with zero-point terms added and the lowest of our mechanisms for each, r²SCAN+rVV10 was off by 0.33 eV on average (98% of their mean size), and too low in each. On the same structures the error was 0.26 eV (77%) in HSE06-D3(BJ), 0.21 eV (62%) in rev-vdW-DF2, 0.19 eV (57%) in RPBE. An apparent activation energy of sticking is only a rough measure of the saddle's energy from the gas. RPBE has no dispersion term, so can put a state that dispersion binds, as it does a large adsorbed molecule, far too high. The methods' agreement is therefore also counted without it."], "members": [{"member": "at neighbouring atoms of two dimers in one row (bare Ge and bare Ge)", "r²SCAN+rVV10": -1.23, "HSE06-D3(BJ)": -1.2, "rev-vdW-DF2": -1.01, "RPBE": -0.65}, {"member": "at neighbouring atoms of two dimers in one row (bare Ge and bare Sn)", "r²SCAN+rVV10": -1.21, "HSE06-D3(BJ)": -1.18, "rev-vdW-DF2": -0.99, "RPBE": -0.63}], "agreement": {"margin": 0.03, "all methods but RPBE": {"on_each_member's_sign": {"agree": 2, "disagree": 0}, "on_each_pair's_order": {"agree": 0, "disagree": 0, "too_close_to_tell": 1}}, "all methods": {"on_each_member's_sign": {"agree": 2, "disagree": 0}, "on_each_pair's_order": {"agree": 0, "disagree": 0, "too_close_to_tell": 1}}, "HSE06-D3(BJ) against r²SCAN+rVV10": {"on_each_member's_sign": {"agree": 2, "disagree": 0}, "on_each_pair's_order": {"agree": 0, "disagree": 0, "too_close_to_tell": 1}, "mean_difference": 0.03, "mean_absolute_difference_as_percent_of_the_mean_size": 2.5, "mean_absolute_difference_in_changes_between_members_as_percent_of_their_mean_size": null}, "rev-vdW-DF2 against r²SCAN+rVV10": {"on_each_member's_sign": {"agree": 2, "disagree": 0}, "on_each_pair's_order": {"agree": 0, "disagree": 0, "too_close_to_tell": 1}, "mean_difference": 0.22, "mean_absolute_difference_as_percent_of_the_mean_size": 18.0, "mean_absolute_difference_in_changes_between_members_as_percent_of_their_mean_size": null}, "RPBE against r²SCAN+rVV10": {"on_each_member's_sign": {"agree": 2, "disagree": 0}, "on_each_pair's_order": {"agree": 0, "disagree": 0, "too_close_to_tell": 1}, "mean_difference": 0.58, "mean_absolute_difference_as_percent_of_the_mean_size": 47.5, "mean_absolute_difference_in_changes_between_members_as_percent_of_their_mean_size": null}}}, {"quantity": "the reaction energy, in eV", "methods_and_checks": ["Plane-wave PAW DFT on slabs in the DFT code, with no zero-point terms. A learned potential proposed the structures, r²SCAN+rVV10 converged them, and any other method is a single point on those. This sort of step missed our check against measurements. Against 3 measured activation energies of hydrides' and HCl's sticking on Si(001) and Ge(001), with zero-point terms added and the lowest of our mechanisms for each, r²SCAN+rVV10 was off by 0.33 eV on average (98% of their mean size), and too low in each. On the same structures the error was 0.26 eV (77%) in HSE06-D3(BJ), 0.21 eV (62%) in rev-vdW-DF2, 0.19 eV (57%) in RPBE. An apparent activation energy of sticking is only a rough measure of the saddle's energy from the gas. RPBE has no dispersion term, so can put a state that dispersion binds, as it does a large adsorbed molecule, far too high. The methods' agreement is therefore also counted without it."], "members": [{"member": "at neighbouring atoms of two dimers in one row (bare Ge and bare Ge)", "r²SCAN+rVV10": -0.82, "HSE06-D3(BJ)": -0.69, "rev-vdW-DF2": -0.48, "RPBE": -0.14}, {"member": "at neighbouring atoms of two dimers in one row (bare Ge and bare Sn)", "r²SCAN+rVV10": -0.42, "HSE06-D3(BJ)": -0.3, "rev-vdW-DF2": -0.09, "RPBE": 0.25}], "agreement": {"margin": 0.03, "all methods but RPBE": {"on_each_member's_sign": {"agree": 2, "disagree": 0}, "on_each_pair's_order": {"agree": 1, "disagree": 0}}, "all methods": {"on_each_member's_sign": {"agree": 1, "disagree": 1}, "on_each_pair's_order": {"agree": 1, "disagree": 0}}, "HSE06-D3(BJ) against r²SCAN+rVV10": {"on_each_member's_sign": {"agree": 2, "disagree": 0}, "on_each_pair's_order": {"agree": 1, "disagree": 0}, "mean_difference": 0.125, "mean_absolute_difference_as_percent_of_the_mean_size": 20.2, "mean_absolute_difference_in_changes_between_members_as_percent_of_their_mean_size": 2.5}, "rev-vdW-DF2 against r²SCAN+rVV10": {"on_each_member's_sign": {"agree": 2, "disagree": 0}, "on_each_pair's_order": {"agree": 1, "disagree": 0}, "mean_difference": 0.335, "mean_absolute_difference_as_percent_of_the_mean_size": 54.0, "mean_absolute_difference_in_changes_between_members_as_percent_of_their_mean_size": 2.5}, "RPBE against r²SCAN+rVV10": {"on_each_member's_sign": {"agree": 1, "disagree": 1}, "on_each_pair's_order": {"agree": 1, "disagree": 0}, "mean_difference": 0.675, "mean_absolute_difference_as_percent_of_the_mean_size": 108.9, "mean_absolute_difference_in_changes_between_members_as_percent_of_their_mean_size": 2.5}}}]}